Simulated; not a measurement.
{"formula": "Ba2IrS", "space_group": "P2_1/m", "property": "orbital make-up of the electronic states", "method": {"name": "r²SCAN+rVV10, with Löwdin's projections of the states", "program": "our DFT code", "known_error": "In our tests on 61 crystals, our DFT code and VASP agreed within 0.05 eV on a centre and 1 point on a share nine times in ten, but another choice of orbitals often changes a share by 10 to 60% of itself, and typically moves a centre by 0.1 eV, or by 0.3 for an early metal's d and 0.7 for a metal's p."}, "notes": ["Our DFT code projects the states on free atoms' orbitals, made orthogonal by Löwdin's method, and our own script averages over energy, so counts and shares are approximate.", "A shell's centre is the mean energy of the middle 80% of its filled states, over all its element's atoms, and its marks are the means around their 10% and 90% points. Its count includes its share of the bonds, so a formally empty shell has one too.", "Energies are from the Fermi level, and states are counted down to −12 eV, or −17 for Ba 5p and S 3p. A shell may have gaps between its marks, so its centre is a mean and needn't be a level. Weight in a distant band can pull a mark far out, and the centre too.", "Densities of states are of both spins, and are converged to about 5%, except beside narrow peaks and in dips. Those at the Fermi level are averaged over about 0.1 eV, so beside a steep edge they take in its tail.", "The rest of the states lies in shells that aren't named, such as most elements' outer s, or in no orbital, as between the atoms. Most metals' empty p shells aren't projected on, so their neighbours' counts and shares take in part of that weight.", "The empty d shell of Ba is projected on for the shares, and not for the counts.", "The d shell of Ba is wide enough to take in part of the neighbours' states, so its weight at the Fermi level can be too high.", "These states are calculated without spin–orbit coupling, which would split Ba 5p and Ir 5d."], "values": {"filled_shells": {"Ba 5p": {"electrons_per_atom": 6.0, "centre_eV": -13.83, "lower_mark_eV": -14.5, "upper_mark_eV": -13.0}, "Ir 5d": {"electrons_per_atom": 8.3, "centre_eV": -2.43, "lower_mark_eV": -4.5, "upper_mark_eV": -1.0}, "S 3p": {"electrons_per_atom": 5.4, "centre_eV": -3.16, "lower_mark_eV": -3.8, "upper_mark_eV": -2.5}}, "states_at_the_fermi_level_per_eV_per_atom": 0.23, "mean_states_per_eV_per_atom_in_ranges_from_the_fermi_level": {"−1.5 to 0 eV": 0.44, "−0.3 to 0 eV": 0.42, "0 to 0.3 eV": 0.24, "0 to 1.5 eV": 0.51}, "shares_at_the_fermi_level_percent": {"Ir 5d": 43, "Ba 5d": 30, "S 3p": 3, "the rest": 24}, "states_at_the_fermi_level_per_eV_per_atom_of_its_element": {"Ba 5d": 0.14, "Ir 5d": 0.39, "S 3p": 0.029}}, "structure": {"cell": {"a": 6.138, "b": 4.611, "c": 9.06, "beta": 104.89}, "sites": [["Ba", "2e", 0.1463, 0.25, 0.1692], ["Ba", "2e", 0.3069, 0.25, 0.6595], ["Ir", "2e", 0.5603, 0.25, 0.0209], ["S", "2e", 0.7819, 0.25, 0.5901]], "relaxed_in": "r²SCAN+rVV10", "starting_structure": "a calculated one from the Open Quantum Materials Database"}, "ground_state": {"method": "r²SCAN+rVV10", "program": "our DFT code", "energy_above_hull_meV_per_atom": 99, "magnetic_order": "none"}, "notes_on_the_results": {"notes": ["Within 1.5 eV of the Fermi level the density of states, per eV and atom and averaged over about 0.1 eV, is highest (0.88) at the upper end of that range. Within 1.5 eV of the Fermi level it is lowest (0.061) at −0.75 eV."]}, "run_times": {"this_property": ["Our DFT code, r²SCAN+rVV10 single point with density of states, 2 runs (8 atoms, 192 k-points, 1,232-point k-mesh for the density of states): 36 to 39 s each on 16 vCPUs (AMD EPYC).", "Of these, the runs added for the analysis of the shells (methods run: r²SCAN+rVV10) used 9.6 vCPU-minutes.", "Of these, the runs added for the analysis of the Fermi level (methods run: r²SCAN+rVV10) used 10 vCPU-minutes.", "A calculation may also rest on runs that weren't added for it."]}}